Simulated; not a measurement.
{"formula": "Nb2Rh2GaSb", "space_group": "I-42d", "property": "electronic permittivity and Born charges", "method": {"name": "HSE06 perturbation theory, with the ions held, on the structure from r²SCAN", "program": "dft", "known_error": "In our tests of HSE06 on 19 crystals without moments, the electronic permittivity was typically 2% from the measured one, and at worst 35% too low."}, "notes": ["The structure's stability wasn't tested in HSE06.", "The values leave out spin–orbit coupling.", "The remaining notes are on the crystal's structure and ground state.", "In an intermetallic compound, boride, carbide or silicide of a transition metal, the gap in r²SCAN can be too wide as well as too narrow."], "caution": "Some of these results are doubtful; see the notes after them.", "values": {"electronic_permittivity": null, "refractive_index": null, "principal_refractive_indices": null, "birefringence": null, "reflectance_below_the_gap": null, "electronic_polarisability_Å3_per_formula_unit": null, "electronic_permittivity_tensor": null, "born_charges_e": null}, "structure": {"cell": {"a": 6.069, "c": 12.111}, "sites": [["Nb", "8c", 0, 0, 0.2441], ["Rh", "8d", 0.2461, 0.25, 0.125], ["Ga", "4a", 0, 0, 0], ["Sb", "4b", 0, 0, 0.5]], "relaxed_in": "r²SCAN", "starting_structure": "a calculated one from the Open Quantum Materials Database"}, "ground_state": {"method": "r²SCAN", "program": "dft", "energy_above_hull_meV_per_atom": 3, "magnetic_order": "none"}, "notes_on_the_results": {"notes": ["The numbers that follow are only as calculated, and are too unsure to count as results. The response to a field didn't converge with the k-points of our usual mesh, and no finer one was run.", "Electronic permittivity ε∞, with the ions held: 18.74 in the plane of a and b and 18.69 along c, with a mean of 18.72. Well below the gap and above the vibrations, the mean gives a refractive index of 4.327, and the birefringence is 0.007, with the lower index for a field along c.", "Born charges in e, as means over directions: Nb +4.40 (principal values +3.87, +4.36 and +4.98), Rh −5.77, Ga +1.21, Sb +1.53.", "Where the gap without exact exchange is narrow or closed, as it is here, HSE06's electronic permittivity can be far off."]}, "run_times": {"this_property": ["HSE06 single point (12 atoms, 32 k-points): 36 s on 16 vCPUs (Intel Xeon).", "HSE06 DFPT permittivity and Born charges with their ground state (12 atoms, 32 k-points): 14 min on 16 vCPUs (Intel Xeon).", "Together these used 3.8 vCPU-hours."]}}